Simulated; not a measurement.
{"formula": "NdMgNi4H7", "space_group": "F-43m", "property": "electric field gradients and quadrupole couplings", "method": {"name": "r²SCAN", "program": "our DFT code", "known_error": "In our tests on 74 crystals, none a known magnet or with a U, 83 quadrupole couplings lay typically 10% from the measured ones, but small ones can be far off, and in four salts with nearly degenerate d orbitals Fe's Mössbauer splittings were mostly 1.6 to 3 times too large."}, "notes": ["The gradients are for atoms at rest. Vzz is the tensor's principal value of largest size. A coupling is the size of eQVzz/h, for the isotope's tabulated quadrupole moment Q (Stone, IAEA, INDC(NDS)-0833, 2021). A site's number counts its element's sites in the structure's order.", "The gradient at Ni is less sure than the known error says. In our repeats of gradients over 0.3 × 10²¹ V/m² that passed our other checks, our DFT code's and VASP's sizes differed by over a quarter at 17 of 48 sites of Ni and 12 of 44 of Ir, against 4% of all others.", "In our tests on five metals of lanthanides with 4f in the core, each relaxed in both codes, our DFT code's and VASP's gradients at atoms other than the lanthanide and Pt differed by up to a quarter, and small ones and their asymmetries by more.", "Our tests had no ²H.", "Any hyperfine field from the 4f moments of Nd is left out.", "The remaining notes are on the crystal's structure and ground state.", "Nd is calculated as trivalent, with its 4f electrons held in the core, so their moment and levels are left out. Its PAW file is pslibrary's, regenerated with an added f projector that was set by agreement with VASP."], "caution": "Some of these results are doubtful; see the notes after them.", "structure": {"cell": {"a": 7.633}, "sites": [["Nd", "4a", 0, 0, 0], ["Mg", "4c", 0.25, 0.25, 0.25], ["Ni", "16e", 0.6227, 0.6227, 0.6227], ["H", "4b", 0.5, 0.5, 0.5], ["H", "24g", 0.5106, 0.25, 0.25]], "relaxed_in": "r²SCAN", "starting_structure": "a calculated one from the Materials Project"}, "values": {"sites": {"Nd": {"Vzz_1e21_V_per_m2": null}, "Mg": {"Vzz_1e21_V_per_m2": 0.03}, "Ni": {"Vzz_1e21_V_per_m2": -1.93, "asymmetry": 0.0, "isotope": "61Ni", "quadrupole_coupling_size_MHz": 7.57, "highest_NQR_line_MHz": 3.78}, "H1": {"Vzz_1e21_V_per_m2": -0.05, "asymmetry": 0.0, "Vzz_axis": "along ⟨111⟩ (towards a neighbouring Ni)", "isotope": "2H", "quadrupole_coupling_size_MHz": 0.0035, "highest_NQR_line_MHz": 0.0026}, "H2": {"Vzz_1e21_V_per_m2": -0.72, "asymmetry": 0.5, "Vzz_axis": "along ⟨110⟩", "isotope": "2H", "quadrupole_coupling_size_MHz": 0.049, "highest_NQR_line_MHz": 0.043}}}, "ground_state": {"method": "r²SCAN", "program": "our DFT code", "energy_above_hull_meV_per_atom": 100, "magnetic_order_without_4f_moments": "antiferromagnetic", "kind_of_order_is_decided_in_this_method": false}, "notes_on_the_results": {"notes": ["In 10²¹ V/m², Vzz comes out as −0.29 (asymmetry 0.00) at Nd. That isn't given as a value, since the 4f electrons are frozen as a round shell, which leaves out their own gradient.", "The structure's symmetry would allow no gradient at H1, but the magnetic order, or a distortion too slight to be shown, breaks that symmetry.", "At Mg and Ni, a coarser mesh of k-points may change the gradient by up to a quarter, or by 0.04 × 10²¹ V/m² where it is small.", "At Mg the asymmetry comes out as 0.00, and 25Mg's coupling and highest NQR line as 0.128 and 0.038 MHz. Only Vzz is given as a value, and it shows only that the gradient is near zero, since in a metal so small a one may be mostly the k-mesh's noise.", "The gradients are those of the magnetic state, whose order, uneven filling of the orbitals or slight distortion can give a site a gradient or an asymmetry that the structure's symmetry forbids. Where it makes a site's atoms differ, the largest is given. Vzz runs from −0.72 to −0.69 at H2 and from −1.93 to −1.83 at Ni. An NQR line leaves out the hyperfine field of that order, which would split it.", "The remaining notes are on the crystal's structure and ground state.", "The magnetic order is undecided, since the lowest states are too close to rank with confidence. DFT often gives a metal weak moments, outside its 4f shells, that the real one lacks, so this one's may not be real.", "In its magnetic order, a distortion strains the crystal by up to 0.3% and shifts atoms by up to 0.03 Å, which is averaged out in the structure that is given."]}, "run_times": {"this_property": ["Our DFT code, r²SCAN single point with electric field gradients, 2 runs (26 atoms, spin-polarised): 32 s (256 k-points) and 36 s (500 k-points) on 16 vCPUs (AMD EPYC)."]}}